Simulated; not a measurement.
{"material": "HfO2 with La on 12.5% of the cation sites and compensating vacancies on 3.12% of the O sites, as a (111) film at 0% biaxial strain", "series": ["HfO2 with 2n La on cation sites and n anion vacancies, in a cell of 32 formula units, as a (111) film at 0% strain: the number n changes", "Fluorite oxides with 4 La on cation sites and 2 anion vacancies, in a cell of 32 formula units, as a (111) film at 0% strain: the host changes", "HfO2 with 4 X on cation sites and 2 anion vacancies, in a cell of 32 formula units, as a (111) film at 0% strain: the element X changes", "HfO2 with 4 La on cation sites and 2 anion vacancies, in a cell of 32 formula units, as a (111) film: the strain changes"], "method": "Plane-wave PAW DFT in our DFT code, with static nuclei, in a neutral periodic cell of 32 formula units, Hf28La4O62. Structures were searched with the learned potential PET-MAD, which also proposed the steps, and relaxed on r²SCAN+rVV10's forces at the k-point (¼, ¼, ¼). Values in r²SCAN, PBEsol and LDA are each relaxed again in that functional, on its own lattice, and HSE06's are single points on the r²SCAN+rVV10 structures. Energies, gaps and charges are taken on four k-points that include Γ, after a search for lower electronic states, which also tries spin in the main method, and in the others if the gap is narrow. A gap is between the last filled and the first empty level there, a defect's included. The smooth cutoff is centred at 570 eV, or 510 eV in HSE06. The film is a bulk cell with no surfaces, whose plane is held at this strain from the same composition's stress-free polar phase (positive is tensile). It can stretch and shear out of that plane. The polar phase's long axis is a, its polar and spacer layers alternate along b, and its polar axis is c. Space groups are those of the pure oxides. The starting state was tested for a plateau by relaxing its atoms further, towards 0.001 eV/Å, and then its cell if they moved, and any fall of over 0.5 meV per formula unit was kept. The reversed states and any minimum on a route weren't tested so. The cations are in one fixed quasi-random arrangement. Coordinations are Hoppe's effective ones, with their weighted bond lengths. The dopants' and vacancies' sites aren't searched again in the reversed state, so it can differ in energy. Uniform reversal is a climbing elastic band on which the rows of anions along c are held in step, as is the ions' net shift along a and b. The atoms are otherwise free. A barrier is its top over the starting state. That top wasn't tested for a second unstable direction, so a lower way may lie beside it. The polarisation is half the charge that a reversal moves along c, by Berry phases. Those phases, and the images' and the reversed state's energies, are at (¼, ¼, ¼). The steepest slope is the field along c at which the band's own path would run downhill throughout. Nothing is relaxed in a field, so it only estimates the intrinsic coercive field. Real films switch by nuclei and moving walls, at lower fields. The free path holds no atoms, and its barrier depends on the cell's size. It was searched with PET-MAD, on which its way between the saddles rests. The other methods have only the saddle that is highest in the main one.", "known_errors": ["The checks against measurements give mean differences, for r²SCAN+rVV10 unless another method is named. Our marks were set beforehand. A value's is in brackets, and changes between compositions or stresses have to be within 50% of their size, with 80% going the right way.", "The polarisation by the tetragonal route, against spontaneous ones inferred from Y-doped HfO2 films: 12% off on 3 values (mark 20%). This met our marks.", "That polarisation, against √3 times the remanent one of (111) HfO2 films with Ce, Y or Zr: 2.1 times as large on 5 values (mark 20%); the changes are 46% off; 2 of 2 go the right way. This missed our marks. A remanent value counts only the part of a film that is polar and switches.", "The steepest slope of a uniform reversal's energy against its polarisation, on the route where it's least, against the coercive fields along c of (111) HfO2 films with Ce, Y or Zr: 7.7 times as large on 5 values (mark 50%). This missed our marks. Films switch by nuclei and moving walls.", "Barriers have no measured values. Other dopants weren't checked, nor the effects of vacancies or strain.", "VASP's r²SCAN+rVV10 differs by 4% on 22 barriers (of 74 meV per formula unit on average).", "In undoped crystals, on 24 barriers (of 106 meV per formula unit on average), the differences from the RPA are 5% for r²SCAN+rVV10, 7% for r²SCAN, 5% for PBEsol, 9% for LDA and 12% for HSE06.", "The free path is searched twice, the second time harder, and the lower sound one is kept. ", "Our DFT code warns that the Berry phases' mesh is coarse, but 2×2×4 k-points changed 15 polarisations by 0.3% at most.", "Another quasi-random arrangement of the dopants changed 48 uniform barriers by 11% on average, and 37 meV per formula unit at most."], "doubts": ["Some of these results are doubtful; see the notes after them."], "starting_state": {"r²SCAN+rVV10": {"a_b_c_A": [5.259, 5.092, 5.155], "angles_deg": [89.9, 90.0, 90.1], "volume_per_cation_site_A3": 34.52, "by_element": {"La": {"coordination": 7.4, "bond_A": 2.442, "bader_charge_e": 2.15}, "Hf": {"coordination": 6.4, "bond_A": 2.124, "bader_charge_e": 2.72}, "O": {"coordination": 3.2, "bond_A": 2.137, "bader_charge_e": -1.37}}, "mean_anion_shifts_from_fluorite_A": {"tetragonal_along_a": 0.314, "polar_along_c": 0.217, "antipolar_along_c": 0.221}, "mean_stress_in_the_plane_GPa": 0.0}, "gap_eV": {"r²SCAN+rVV10": 4.49, "HSE06": 5.64}}, "uniform_reversal": {"by the tetragonal structure": {"motion": "The threefold oxygens go back through their fluorite sites, and the same layers end polar.", "no_band_to_a_reversed_state": "In r²SCAN+rVV10 the reversed state relaxed to a structure nearer to the tetragonal phase. It ended 0.39 Å rms from the pure tetragonal phase, with 5 atoms over 0.7 Å from its sites, and 21% of the way to the antipolar phase."}, "with the layers changing roles": {"motion": "The spacer layers turn polar as the polar ones turn into spacers. Halfway is the Pbcn structure, or the tetragonal one where the antipolar shift vanishes.", "no_band_to_a_reversed_state": "In r²SCAN+rVV10 the reversed state distorted past our own limits for counting it as that phase, or changed its variant. It ended 0.34 Å rms from the pure polar phase, with 5 atoms over 0.7 Å from its sites, and 37% of the way to the tetragonal phase."}, "across the cation planes": {"motion": "The threefold oxygens go on through a plane of cations, by the Pbcm structure. That moves charge the opposite way to the other two routes.", "polarisation_uC_per_cm2": {"r²SCAN+rVV10": 73.9, "r²SCAN": 74.6, "PBEsol": 74.3, "LDA": 75.0}, "no_field": "In r²SCAN+rVV10, r²SCAN, PBEsol and LDA the band takes another way, or is too irregular for one.", "r²SCAN+rVV10": {"polarisation_normal_to_the_film_uC_per_cm2": 42.8, "anions'_mean_travel_against_the_cations_A": 0.814, "effective_charge_of_an_anion_over_that_travel_e": -2.02, "images": {"charge_switched_uC_per_cm2": [0.0, 5.0, 12.1, 20.0, 30.1, 42.7, 57.4, 73.0, 87.4, 99.3, 111.2, 122.4, 132.0, 136.1, 139.6, 146.7, 147.8], "largest_force_left_eV_per_A": 0.07}}, "top": {"r²SCAN+rVV10": {"a_b_c_A": [5.282, 5.085, 5.104], "angles_deg": [90.6, 90.3, 89.9], "volume_per_cation_site_A3": 34.27, "by_element": {"La": {"bond_A": 2.434, "bader_charge_e": 2.15}, "Hf": {"coordination": 6.0, "bond_A": 2.109, "bader_charge_e": 2.7}, "O": {"coordination": 3.0, "bond_A": 2.118, "bader_charge_e": -1.36}}, "mean_anion_shifts_from_fluorite_A": {"tetragonal_along_a": 0.36, "polar_along_c": 0.692, "antipolar_along_c": 0.68}, "mean_stress_in_the_plane_GPa": -0.5}, "gap_eV": {"r²SCAN+rVV10": 3.56, "HSE06": 4.64}}}}, "r²SCAN+rVV10_structure_at_the_top_across_the_cation_planes": {"cell_A": [[10.563, -0.017, -0.083], [0.026, 10.17, -0.083], [0.026, -0.017, 10.209]], "fractional_positions": {"La": "0.9930 0.9952 0.9762; 0.2499 0.4936 0.2118; 0.4982 0.4916 0.4595; 0.4943 0.7559 0.7232", "Hf": "0.0109 0.0087 0.4773; 0.9823 0.2472 0.2218; 0.9827 0.2403 0.7073; 0.0095 0.5220 0.9763; 0.0253 0.5103 0.4681; 0.9878 0.7343 0.2240; 0.9795 0.7261 0.7296; 0.2344 0.0151 0.2013; 0.2071 0.9941 0.7393; 0.2534 0.2397 0.9597; 0.2537 0.2206 0.4616; 0.2330 0.5144 0.7259; 0.2708 0.7502 0.9671; 0.2572 0.7385 0.4815; 0.5211 0.0190 0.9484; 0.5091 0.0036 0.4552; 0.4941 0.2467 0.2008; 0.4752 0.2406 0.7341; 0.5144 0.5180 0.9853; 0.4874 0.7489 0.2144; 0.7373 0.0206 0.2350; 0.7466 0.9954 0.7252; 0.7647 0.2412 0.9810; 0.7843 0.2612 0.4624; 0.7351 0.5158 0.2326; 0.7331 0.5071 0.6979; 0.7615 0.7241 0.9570; 0.7643 0.7379 0.4735", "O": "0.1306 0.1736 0.1026; 0.1172 0.1413 0.3439; 0.1251 0.1441 0.5994; 0.1136 0.1580 0.8403; 0.0467 0.4274 0.2563; 0.2026 0.4140 0.4902; 0.0560 0.4184 0.7153; 0.1735 0.4191 0.9799; 0.1179 0.6579 0.0920; 0.1200 0.6605 0.3536; 0.1156 0.6480 0.5991; 0.1234 0.6411 0.8454; 0.0607 0.9176 0.2130; 0.1822 0.9202 0.5141; 0.0309 0.9211 0.7302; 0.2004 0.9371 0.9590; 0.3756 0.1131 0.0953; 0.3502 0.0690 0.3528; 0.4173 0.1614 0.5677; 0.3649 0.1032 0.8447; 0.3641 0.3189 0.3283; 0.3142 0.3371 0.7745; 0.4135 0.3477 0.0365; 0.3841 0.6245 0.0860; 0.3734 0.6481 0.3390; 0.3518 0.6063 0.5949; 0.3722 0.5913 0.8506; 0.3131 0.8423 0.1844; 0.4220 0.8474 0.5107; 0.2848 0.8216 0.7608; 0.4540 0.8409 0.9720; 0.6229 0.1335 0.0889; 0.6199 0.1657 0.3551; 0.6234 0.1842 0.8431; 0.5536 0.4371 0.2210; 0.7084 0.4380 0.4522; 0.5556 0.4057 0.6785; 0.6773 0.4108 0.0034; 0.6258 0.6584 0.0953; 0.6296 0.6670 0.3411; 0.6373 0.6453 0.5915; 0.6307 0.6123 0.8492; 0.5596 0.9293 0.2689; 0.6830 0.9287 0.5178; 0.5548 0.9852 0.7345; 0.7013 0.9219 0.9462; 0.8575 0.1171 0.1108; 0.8748 0.1031 0.3513; 0.8679 0.0976 0.5943; 0.8599 0.1310 0.8388; 0.8046 0.3302 0.2555; 0.9615 0.3205 0.4778; 0.8005 0.3246 0.6721; 0.9302 0.3415 0.0154; 0.8664 0.6044 0.1039; 0.8769 0.6107 0.3514; 0.8781 0.6008 0.5943; 0.8674 0.5742 0.8410; 0.8143 0.8457 0.2352; 0.9320 0.8357 0.4924; 0.7916 0.8081 0.7397; 0.9426 0.7810 0.9487"}}, "notes_on_the_results": {"doubts": ["On the route across the cation planes, in r²SCAN+rVV10, r²SCAN, PBEsol and LDA, an atom ends on another site than its own, as when it fills a vacancy. That hop is part of the route's energies and of the charge that it moves.", "In r²SCAN, PBEsol and LDA no saddle was found near the free path's top, so it has no value there."]}, "run_times": ["tighter r²SCAN+rVV10 relaxations of the phases in our DFT code, 6 runs (94 atoms): 66 to 634 s each on 8 vCPUs (AMD EPYC 9755, Intel Xeon, Intel Xeon 6975P-C).", "one route's r²SCAN+rVV10 relaxations and elastic bands in our DFT code, with starts and steps from PET-MAD, 3 runs (94 atoms): 301 to 1,519 s each on 8 vCPUs (AMD EPYC 9755).", "a search for paths with PET-MAD, and its r²SCAN+rVV10 saddles in our DFT code, 2 runs (94 atoms): 1,170 to 1,641 s each on 16 vCPUs (AMD EPYC 9755).", "r²SCAN+rVV10 single points in our DFT code, with a search for lower electronic states and Bader charges (94 atoms): 1,224 s on 8 vCPUs (AMD EPYC).", "the phases, bands and saddle relaxed again in r²SCAN, in our DFT code, with steps from PET-MAD, 2 runs (94 atoms): 116 to 1,330 s each on 8 vCPUs (AMD EPYC, AMD EPYC 9755).", "tighter r²SCAN relaxations of the phases in our DFT code, 2 runs (94 atoms): 79 to 273 s each on 8 vCPUs (AMD EPYC, AMD EPYC 9755).", "r²SCAN single points in our DFT code, with a search for lower electronic states (94 atoms): 514 s on 8 vCPUs (AMD EPYC).", "the phases, bands and saddle relaxed again in PBEsol, in our DFT code, with steps from PET-MAD, 2 runs (94 atoms): 112 to 939 s each on 8 vCPUs (AMD EPYC, AMD EPYC 9755).", "tighter PBEsol relaxations of the phases in our DFT code, 2 runs (94 atoms): 62 to 217 s each on 8 vCPUs (AMD EPYC 9755, Intel Xeon).", "PBEsol single points in our DFT code, with a search for lower electronic states (94 atoms): 234 s on 8 vCPUs (Intel Xeon).", "the phases, bands and saddle relaxed again in LDA, in our DFT code, with steps from PET-MAD, 2 runs (94 atoms): 156 to 1,037 s each on 8 vCPUs (AMD EPYC 9755, Intel Xeon).", "tighter LDA relaxations of the phases in our DFT code, 2 runs (94 atoms): 63 to 273 s each on 8 vCPUs (AMD EPYC, AMD EPYC 9755).", "LDA single points in our DFT code, with a search for lower electronic states (94 atoms): 109 s on 8 vCPUs (AMD EPYC).", "HSE06 single points in our DFT code, with a search for lower electronic states, 2 runs (94 atoms): 58 to 67 s each on one H100.", "r²SCAN+rVV10 single points in our DFT code, with a search for lower electronic states and Berry phases (94 atoms): 1,611 s on 8 vCPUs (AMD EPYC 9755).", "r²SCAN single points in our DFT code, with a search for lower electronic states and Berry phases (94 atoms): 1,225 s on 8 vCPUs (AMD EPYC 9755).", "PBEsol single points in our DFT code, with a search for lower electronic states and Berry phases (94 atoms): 352 s on 8 vCPUs (AMD EPYC 9755).", "LDA single points in our DFT code, with a search for lower electronic states and Berry phases (94 atoms): 343 s on 8 vCPUs (AMD EPYC 9755)."]}